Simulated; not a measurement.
{"step": "H in the O vacancy → the vacancy + H on a nearby anion, in a cell of charge +1", "site": "a vacancy of O", "place": "1.0 Å into the amorphous InGaZnO₄ from interface 1, amorphous InGaZnO₄ under amorphous HfO₂", "stack": "amorphous HfO₂ on amorphous InGaZnO₄", "series": ["the reactions of one O vacancy (at O213, a vacancy of O) in a stack of amorphous HfO₂ on amorphous InGaZnO₄, by the reagent", "the step H in the O vacancy → the vacancy + H on a nearby anion, in a cell of charge +1, at the O vacancy of amorphous InGaZnO₄ in a stack of amorphous HfO₂ on amorphous InGaZnO₄, by its depth at interface 1, amorphous InGaZnO₄ under amorphous HfO₂", "H in the O vacancy → the vacancy + H on a nearby anion, in a cell of charge +1, at the vacancy that O213 leaves in a stack of amorphous HfO₂ on amorphous InGa₃Zn₂O₈, and in stacks made from the same glass, by the channel's share of In among In and Ga"], "model": "The clean cell has 260 atoms and is 11.0 × 11.0 Å in the plane. It repeats 14 Å of amorphous InGaZnO₄ and 12 Å of amorphous HfO₂, with no vacuum. The periodic stack has 14 Å of amorphous InGaZnO₄ and 12 Å of amorphous HfO₂, with two abrupt interfaces and no hydrogen. Both glasses were melted and quenched together, with walls to keep their cations from mixing, on the learned potential NEP89, and then annealed on the learned potential PET-MAD, while a restraint kept the layers from polarising along the normal. This one was chosen from 8 that r²SCAN relaxed, by their energies, gaps, built-in fields and odd coordinations. r²SCAN aged it by keeping whichever of 280 local disturbances lowered it, and relaxed its atoms and its period at a fixed area. It is one model of many possible local structures.", "method": "Plane-wave PAW DFT in our DFT code, with waves that fade out about a cutoff of 510 eV and end at 561, the one k-point (¼, ¼, ¼) and 0.01 eV of Gaussian smearing. A model of springs sketched routes for this step, with its possible partners and the sides from which they meet. A learned potential followed those, and proposed 4 routes. The meta-GGA r²SCAN took a single point at each one's top, and relaxed the ends of each, with all atoms free in a fixed lattice. It ran a climbing-image nudged elastic band of five inner images on 1 of them. That path dipped under an end, so it was run again from the dip. The screened hybrid HSE06 then relaxed that route's ends and band again. The values in the double range-separated hybrid HISS are single points on HSE06's structures. A charge's periodic images are removed by this study's own solution of Komsa and Pasquarello's model for layered dielectrics. A band edge is the bulk's in the same functional, lined up by the potential in its layer. Every functional's start, top and end were solved with a search for lower electronic states. This is one step at one site of one model, and another mechanism can be lower. The energies have no vibrations, tunnelling or temperature.", "known_errors": "Against 10 measured activation energies of H₂'s reaction with dangling bonds and of the H's loss, with zero-point terms, HSE06 was 0.35 eV off on average (16% of their size). That missed our marks, but beat predicting no change between like cases. The others' mean misses were: HISS 0.36 eV (17%), r²SCAN 0.39 eV (18%). At the Si and Ge of a channel, its barriers counted from H₂ in the gas were on average 0.33 eV too low (21%), and its energies to free an H atom 0.48 eV too high (18%). Some of the measured barriers count from H₂ dissolved in the oxide, which could move that first error by 0.1 eV (6%) either way. Those are all in Si, SiGe, SiC or SiO₂, and no other material's, passivant's or step's energy was checked. In 162 cases drawn at random, a wider search from another seed found a top over 0.1 eV lower in r²SCAN for 11, by up to 1.05 eV (65% of its barrier). In 124 cases, VASP's r²SCAN barrier on the same structures differed by 0.01 eV on average (0.9%).", "notes": ["In HSE06 and r²SCAN an atom over 5 Å away moves by over 0.4 Å between the ends, so the energies may include a change in the stack itself.", "In r²SCAN another route's end, with the products placed otherwise, lies 1.11 eV under this one's, so the barrier from there is that much higher.", "The two paths differ in whether In21–O227 and Ga2–O91 change, so some of the functionals' spread may come from that."], "conventions": "The reaction energy is the end's less the start's. Each is this route's own local minimum, with the reactants or the products side by side, and their lowest form can lie well under it. Atoms keep their numbers in the clean stack, but for added ones and the site's own H, which follow those, and z runs across the layers. Each near atom is given in one periodic image, so a bond may cross the cell's edge. An IAO charge is an atom's charge in our DFT code's intrinsic atomic orbitals. This thin cell's gap is wider than the bulk's, so it can hold a carrier on atoms that it would leave in a thick layer.", "bonds_in_HSE06": {"broken": ["In21–O227", "In21–H261", "In23–O91", "In23–O113", "In33–H261", "Zn48–O132"], "formed": ["Ga2–O91", "In21–In33", "In21–O82", "In23–O79", "Zn48–O101", "O251–H261"]}, "barrier_eV": {"HSE06": 0.63, "HISS": 0.78, "r²SCAN": 0.63}, "reverse_barrier_eV": {"HSE06": 0.96, "HISS": 1.04, "r²SCAN": 0.83}, "reaction_energy_eV": {"HSE06": -0.33, "HISS": -0.26, "r²SCAN": -0.2}, "agreement_of_the_functionals": {"spread_of_the_barrier": "0.15 eV, or 24% of HSE06's barrier", "all_give_the_reaction_energy_one_sign": true}, "paths": {"HSE06": {"distance_along_it_angstrom": [0.0, 1.14, 2.3, 3.53, 4.2, 5.04, 5.81], "uncorrected_energy_eV": [0.0, 0.07, 0.13, 0.61, -0.07, -0.27, -0.35], "lengths_angstrom": {"Ga2–O91": [2.44, 2.15, 2.09, 2.1, 2.09, 2.1, 2.08], "In21–In33": [3.54, 3.51, 3.55, 3.49, 3.36, 3.25, 3.13], "In21–O82": [2.96, 2.83, 2.46, 2.33, 2.3, 2.27, 2.28], "In21–O227": [2.18, 2.17, 2.21, 2.24, 2.3, 2.38, 2.52], "In21–H261": [2.0, 2.02, 2.06, 2.37, 2.36, 2.36, 2.38], "In23–O79": [2.97, 2.3, 2.22, 2.19, 2.17, 2.16, 2.16], "In23–O91": [2.3, 2.63, 2.79, 2.88, 2.91, 2.94, 2.99], "In23–O113": [2.26, 3.03, 3.21, 3.26, 3.28, 3.31, 3.32], "In33–H261": [1.82, 1.79, 1.74, 1.86, 2.37, 3.02, 3.32], "Zn48–O101": [3.06, 2.85, 2.22, 2.21, 2.21, 2.21, 2.22], "Zn48–O132": [2.12, 2.23, 2.95, 3.02, 3.03, 3.03, 2.97], "O251–H261": [2.8, 2.78, 2.51, 1.42, 0.98, 0.97, 0.99]}}, "r²SCAN": {"distance_along_it_angstrom": [0.0, 1.08, 2.03, 3.17, 3.81, 4.62, 5.39], "uncorrected_energy_eV": [0.0, 0.04, 0.11, 0.62, 0.04, -0.12, -0.21], "lengths_angstrom": {"In21–In33": [3.5, 3.49, 3.53, 3.47, 3.35, 3.23, 3.12], "In21–O82": [2.94, 2.76, 2.45, 2.34, 2.32, 2.3, 2.3], "In21–H261": [1.98, 2.0, 2.04, 2.34, 2.35, 2.34, 2.37], "In23–O79": [2.85, 2.29, 2.24, 2.2, 2.18, 2.17, 2.17], "In23–O91": [2.34, 2.64, 2.76, 2.85, 2.87, 2.91, 2.95], "In23–O113": [2.3, 3.03, 3.16, 3.21, 3.23, 3.25, 3.26], "In33–H261": [1.83, 1.79, 1.74, 1.87, 2.37, 2.99, 3.32], "Zn48–O101": [3.0, 2.66, 2.21, 2.2, 2.2, 2.2, 2.22], "Zn48–O132": [2.15, 2.36, 2.93, 2.99, 3.01, 3.0, 2.94], "O251–H261": [2.81, 2.76, 2.47, 1.43, 0.99, 0.97, 1.0]}}}, "hydrogen's_vibrations_in_r²SCAN": {"moving_atoms_with_all_others_held": ["H261"], "harmonic_modes_per_cm": {"start": [598, 930, 1459], "top": ["837i", 886, 1017], "end": [961, 1189, 2927]}, "zero_point_energy_to_add_eV": {"barrier": {"H": -0.067, "D": -0.047}, "reverse_barrier": {"H": -0.197, "D": -0.139}, "reaction_energy": {"H": 0.13, "D": 0.092}}}, "rates": {"about": "Estimates as (kT/h) exp(−barrier/kT), with any zero-point term above, and with no entropy or tunnelling. They are for atoms that already lie as at that end, so the supply of a reactant isn't in them. A barrier under 0.15 eV has none, nor has a path with no top between its ends, or an end that is held or that lies over a dip. The isotope ratio is from the harmonic partition functions of the modes above. An error of 0.1 eV is a factor of 18 at 125 °C, and of 6 at 400 °C.", "forward at 125 °C": {"log10_per_second": {"HSE06": 5.8, "HISS": 3.9, "r²SCAN": 5.8}, "spread_in_decades": 1.9, "rate_over_that_with_D_for_every_moving_H": 1.9}, "forward at 400 °C": {"log10_per_second": {"HSE06": 8.9, "HISS": 7.8, "r²SCAN": 8.9}, "spread_in_decades": 1.1, "rate_over_that_with_D_for_every_moving_H": 1.6}, "reverse at 125 °C": {"log10_per_second": {"HSE06": 3.3, "HISS": 2.2, "r²SCAN": 4.9}, "spread_in_decades": 2.7, "rate_over_that_with_D_for_every_moving_H": 5.2}, "reverse at 400 °C": {"log10_per_second": {"HSE06": 7.4, "HISS": 6.8, "r²SCAN": 8.4}, "spread_in_decades": 1.6, "rate_over_that_with_D_for_every_moving_H": 2.6}}, "electrons_in_HSE06": {"gap of amorphous InGaZnO₄, eV": 2.62, "start": {"iao_charges": {"H261": -0.23, "In33": 1.05, "In21": 1.11, "Hf161": 1.54, "O251": -0.84}, "localised orbitals over the valence edge of amorphous InGaZnO₄": [{"eV": 4.26, "spin": "both", "filling": 0.0, "largest_shares": {"In33": 0.12, "H261": 0.06, "In21": 0.04, "O79": 0.04}}]}, "top": {"iao_charges": {"H261": 0.08, "In33": 0.73, "In21": 1.14, "Hf161": 1.53, "O251": -0.81}, "localised orbitals over the valence edge of amorphous InGaZnO₄": [{"eV": 0.78, "spin": "both", "filling": 1.0, "largest_shares": {"O251": 0.22, "H261": 0.21, "In33": 0.15, "O114": 0.07}}, {"eV": 4.7, "spin": "both", "filling": 0.0, "largest_shares": {"In21": 0.09, "H261": 0.05, "In33": 0.05, "In22": 0.04}}]}, "end": {"iao_charges": {"H261": 0.34, "In33": 0.6, "In21": 1.01, "Hf161": 1.52, "O251": -0.73}, "localised orbitals over the valence edge of amorphous InGaZnO₄": [{"eV": 1.27, "spin": "both", "filling": 1.0, "largest_shares": {"In33": 0.33, "In21": 0.08, "O114": 0.07, "O79": 0.07}}, {"eV": 4.41, "spin": "both", "filling": 0.0, "largest_shares": {"In21": 0.11, "In33": 0.08, "O85": 0.04, "In23": 0.03}}]}}, "ends_in_HSE06": {"start": [{"atom": "H261", "bonds_angstrom": {"In33": 1.821, "In21": 1.996}, "bond_angles_degrees": [135.7]}, {"atom": "In33", "bonds_angstrom": {"H261": 1.821, "O79": 2.03, "O209": 2.074, "O114": 2.098}, "bond_angles_degrees": [79.2, 86.2, 96.6, 112.8, 141.5, 147.0]}, {"atom": "In21", "bonds_angstrom": {"H261": 1.996, "O85": 2.031, "O197": 2.102, "O237": 2.154, "O227": 2.184}}, {"atom": "Hf161", "bonds_angstrom": {"O114": 1.952, "O137": 1.967, "O229": 2.029, "O72": 2.039, "O210": 2.122}}, {"atom": "O251", "bonds_angstrom": {"Ga19": 1.901, "In29": 2.145, "In26": 2.311}, "bond_angles_degrees": [90.5, 109.0, 118.0]}], "end": [{"atom": "H261", "bonds_angstrom": {"O251": 0.991}}, {"atom": "In33", "bonds_angstrom": {"O209": 2.136, "O114": 2.146, "O79": 2.334, "In21": 3.125, "In29": 3.234}}, {"atom": "In21", "bonds_angstrom": {"O85": 2.067, "O237": 2.089, "O197": 2.093, "O82": 2.276, "In33": 3.125}}, {"atom": "Hf161", "bonds_angstrom": {"O114": 1.924, "O137": 1.991, "O229": 2.026, "O72": 2.037, "O210": 2.099}}, {"atom": "O251", "bonds_angstrom": {"H261": 0.991, "Ga19": 1.937, "In29": 2.277, "In26": 2.303}, "bond_angles_degrees": [89.3, 90.3, 110.0, 111.3, 126.8, 128.0]}]}, "near_atoms_in_HSE06_angstrom": {"start": {"H261": [1.09, 0.42, 1.07], "O251": [-0.77, -1.0, -0.46], "In33": [1.06, 1.87, -0.04], "In21": [1.34, -1.55, 0.84], "Ga19": [-2.35, 0.07, -0.39], "In29": [0.26, -0.59, -2.3], "O197": [2.02, -0.92, -1.05], "O121": [-1.54, 0.64, -2.48], "O85": [-0.02, -2.25, 2.17], "Zn41": [-1.71, -1.51, 2.17], "O76": [-2.89, -0.3, 1.36], "O114": [-0.02, 2.82, 1.48], "In26": [-0.99, -3.22, -1.05], "O79": [2.75, 2.05, -1.14], "O82": [3.85, 0.0, 1.05], "O227": [0.87, -3.5, -0.04], "O211": [-0.11, -2.5, -2.87], "Zn60": [2.82, 0.79, 2.42], "O250": [-3.68, -0.81, -1.47], "O72": [1.31, 1.09, 3.63], "O191": [-2.77, -3.08, 0.27], "Hf161": [-0.32, 2.28, 3.34], "O237": [3.05, -2.43, 1.79], "Zn57": [0.46, -4.15, 2.05], "In23": [3.0, 4.44, 0.62], "Ga15": [4.71, -1.6, 1.38], "O132": [-5.27, 1.73, -1.24], "O113": [2.08, -5.34, 2.28], "Zn48": [-5.34, 3.51, -2.39], "O91": [4.7, 4.94, 2.08], "Ga2": [5.47, -5.24, -0.09], "O101": [-4.0, -5.29, -4.05]}, "top, those over 0.1 Å from the start": {"H261": [0.0, 0.0, 0.0], "In33": [0.77, 1.69, -0.14], "In21": [1.57, -1.56, 0.85], "O197": [2.02, -1.0, -1.12], "O85": [0.12, -2.12, 2.16], "O114": [0.05, 2.78, 1.53], "O79": [2.69, 2.14, -1.06], "O82": [3.44, -0.2, 1.13], "Zn60": [2.84, 0.94, 2.5], "O72": [1.37, 1.15, 3.7], "O237": [3.12, -2.65, 1.76], "Zn57": [0.53, -4.06, 2.16], "In23": [3.18, 4.02, -0.06], "O132": [-5.36, 1.52, -1.03], "O113": [2.05, -5.3, 2.5], "Zn48": [-5.12, 3.97, -2.78], "O91": [4.97, 4.95, 1.99], "Ga2": [5.54, -5.27, 0.13], "O101": [-4.19, -5.37, -3.89]}, "end, those over 0.1 Å from the start": {"H261": [-0.64, -1.42, 0.41], "O251": [-0.94, -1.16, -0.49], "In33": [0.79, 1.55, 0.02], "In21": [1.69, -1.31, 0.91], "Ga19": [-2.48, 0.01, -0.37], "In29": [0.34, -0.65, -2.31], "O197": [2.08, -1.05, -1.13], "O121": [-1.46, 0.53, -2.45], "O85": [0.0, -2.01, 1.88], "Zn41": [-1.66, -1.38, 2.41], "O114": [-0.07, 2.74, 1.58], "In26": [-0.94, -3.38, -1.1], "O82": [3.62, -0.13, 1.15], "Zn60": [2.84, 1.04, 2.45], "O250": [-3.66, -0.89, -1.53], "O72": [1.4, 1.21, 3.72], "O191": [-2.71, -3.16, 0.21], "Hf161": [-0.27, 2.35, 3.46], "O237": [3.13, -2.58, 1.72], "Zn57": [0.53, -4.01, 2.0], "In23": [3.15, 4.0, -0.14], "O132": [-5.27, 1.49, -1.04], "O113": [2.06, -5.24, 2.45], "Zn48": [-5.11, 3.89, -2.78], "O91": [5.01, 5.01, 1.97], "Ga2": [5.53, -5.31, 0.08], "O101": [-4.18, -5.44, -3.92]}}, "run_times": ["r²SCAN relaxation in our DFT code (260 atoms): 120 s on 16 vCPUs (AMD EPYC).", "r²SCAN single point with a search for lower states in our DFT code, 4 runs (260 atoms): 162 to 327 s each on 32 vCPUs (AMD EPYC).", "sketches of the reaction's routes from a model of springs: 6 s on 2 vCPUs (AMD EPYC).", "searches for saddles and their ends with a learned potential, and not DFT (260 atoms): 35 s on one shared H100.", "r²SCAN single point in our DFT code, 4 runs (260 atoms): 90 to 116 s each on 16 vCPUs (AMD EPYC).", "r²SCAN relaxation of a reaction's end in our DFT code, 10 runs (260 atoms): 181 to 706 s each on 16 vCPUs (AMD EPYC, Intel Xeon).", "r²SCAN elastic band in our DFT code, 2 runs (260 atoms): 759 to 1,159 s each on 32 vCPUs (AMD EPYC).", "HSE06 relaxation in our DFT code (260 atoms): 395 s on 32 vCPUs (AMD EPYC).", "HSE06 single point with a search for lower states in our DFT code (260 atoms): 70 s on one H100.", "HSE06 relaxation of a reaction's end in our DFT code (260 atoms): 26 s on one H200.", "HSE06 relaxation of a reaction's end in our DFT code (260 atoms): 28 s on one H100.", "HSE06 elastic band in our DFT code (260 atoms): 162 s on one H200.", "HSE06 single point with a search for lower states in our DFT code, 3 runs (260 atoms): 62 to 69 s each on one H200.", "HISS single point with a search for lower states in our DFT code (260 atoms): 95 s on one H100.", "HISS single point with a search for lower states in our DFT code, 3 runs (260 atoms): 81 to 98 s each on one H200.", "r²SCAN displacements of hydrogen in our DFT code, 3 runs (260 atoms): 328 to 422 s each on 16 vCPUs (AMD EPYC)."]}